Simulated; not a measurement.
{"formula": "RbK2TlBr6", "space_group": "R3", "property": "band gap", "method": {"name": "HSE06, without phonons or spin–orbit coupling, but for the values that name the coupling", "program": "dft", "known_error": "In our tests on 150 semiconductors to which it gave 1 to 4 eV, HSE06 missed the measured gap by 0.3 eV on average, and was up to about 1 eV too narrow in ionic ones."}, "notes": ["HSE06's band edges were sought on its k-mesh, at points where the ground state's bands lie at or near their edges, and where its own levels pointed to a narrower gap. So a place that symmetry doesn't fix is usually taken from those bands, and is only rough.", "The change that spin–orbit coupling makes to the gap is from HSE06 made self-consistent with it.", "In our tests on 16 gaps under 4 eV, HSE06 with the coupling was 0.2 eV narrower than measured on average, and it can be 1 eV narrower in an ionic crystal.", "Coordinates of k are in the reciprocal axes of the conventional cell."], "structure": {"cell": {"a": 8.068, "c": 20.17}, "sites": [["Rb", "3a", 0, 0, 0], ["K", "3a", 0, 0, 0.2065], ["K", "3a", 0, 0, 0.7217], ["Tl", "3a", 0, 0, 0.5123], ["Br", "9b", 0.0045, 0.7302, 0.5966], ["Br", "9b", 0.0675, 0.3626, 0.104]], "relaxed_in": "r²SCAN+rVV10", "starting_structure": "a calculated one from the Alexandria database"}, "values": {"band_gap_eV": 2.92, "gap_type": "indirect", "valence_top_at": "near k = (0.6, −0.13, 0.13)", "conduction_bottom_at": "Γ", "least_direct_gap_eV": 2.99, "least_direct_gap_at": "Γ", "band_gap_with_spin_orbit_eV": 2.81, "least_direct_gap_with_spin_orbit_eV": 2.87}, "ground_state": {"method": "r²SCAN+rVV10", "program": "dft", "energy_above_hull_meV_per_atom": 45, "band_gap_eV": 2.23, "band_gap_with_spin_orbit_eV": 2.14, "magnetic_order": "none"}, "run_times": {"this_property": ["HSE06 single point with band energies, 2 runs (10 atoms): 5 s (2×2×2 k-mesh, bands at 1 k-point) and 35 s (3×3×3 k-mesh, bands at 4 k-points) on 16 vCPUs.", "HSE06+SOC single point with band energies (10 atoms, 2×2×2 k-mesh, bands at 1 k-point): 54 s on 16 vCPUs (Intel Xeon).", "Together these used 25 vCPU-minutes."]}}